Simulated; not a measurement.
{"formula": "BaLaNi2Sb2", "space_group": "P-3m1", "property": "relaxed structure and formation energy", "method": {"name": "r²SCAN+rVV10", "program": "dft"}, "notes": ["A learned potential took the relaxation's first steps, and DFT finished it. No distortion of lower symmetry was looked for, except any that an order of spins or orbitals brings, so the crystal may be unstable against one.", "The values with spin–orbit coupling rest on a further run, with no atom moved. All the others leave it out.", "The hull is built from a list of measured and predicted phases of these elements, in the same method. Most of those were relaxed by a learned potential and then loosely by DFT, which in a few left the potential's cell as it was.", "In our tests the cohesive energies of 22 transition metals missed by 0.4 eV per atom on average, and a compound carries its elements' errors in proportion.", "The states at the Fermi level are averaged over about 0.1 eV.", "Our list of phases has no other structure of this formula, so none was compared."], "structure": {"cell": {"a": 4.381, "c": 9.239}, "sites": [["Ba", "1a", 0, 0, 0], ["La", "1b", 0, 0, 0.5], ["Ni", "2d", "1/3", "2/3", 0.2808], ["Sb", "2d", "1/3", "2/3", 0.7348]], "relaxed_in": "r²SCAN+rVV10", "before_relaxation": {"source": "a calculated one from the Alexandria database", "space_group": "P-3m1", "cell": {"a": 4.426, "c": 9.288}, "sites": [["Ba", "1a", 0, 0, 0], ["La", "1b", 0, 0, 0.5], ["Ni", "2d", "1/3", "2/3", 0.2832], ["Sb", "2d", "1/3", "2/3", 0.7329]]}}, "values": {"formation_energy_eV_per_atom": -0.852, "energy_above_hull_meV_per_atom": 74, "cohesive_energy_eV_per_atom": 4.5, "band_gap_eV": 0.0, "states_at_fermi_level_per_eV_per_atom": 0.38, "unenhanced_sommerfeld_coefficient_mJ_per_K2_per_mol_of_atoms": 0.88, "density_g_per_cm3": 6.89, "volume_Å3_per_atom": 25.6, "magnetic_order": "none", "formation_energy_with_spin_orbit_eV_per_atom": -0.853, "band_gap_with_spin_orbit_eV": 0.0, "states_at_fermi_level_with_spin_orbit_per_eV_per_atom": 0.39, "dimensions_of_bonding": 3, "is_polar": false, "nearest_neighbours_Å": {"Ni–Sb": 2.53, "La–Ni": 3.24, "Ba–Sb": 3.52}, "neighbours": {"Ba": "6 Sb at 3.52 Å and 6 Ni at 3.62 Å", "La": "6 Ni at 3.24 Å and 6 Sb at 3.33 Å", "Ni": "3 Sb at 2.53 Å, 3 La at 3.24 Å and 3 Ba at 3.62 Å", "Sb": "3 Ni at 2.53 Å, 3 La at 3.33 Å and 3 Ba at 3.52 Å"}, "lowest_mixture_of_other_formulas": [{"formula": "Ba5Sb4", "space_group": "Cmce", "share_of_atoms": 0.3, "formation_energy_eV_per_atom": -1.316, "structure_is_from": "the Materials Project"}, {"formula": "LaSb", "space_group": "Fm-3m", "share_of_atoms": 0.267, "formation_energy_eV_per_atom": -1.52, "structure_is_from": "the Materials Project"}, {"formula": "Ni", "share_of_atoms": 0.267}, {"formula": "LaNi2Sb2", "space_group": "P4/nmm", "share_of_atoms": 0.167, "formation_energy_eV_per_atom": -0.757, "structure_is_by_analogy": true}], "energy_above_that_mixture_meV_per_atom": 74}, "notes_on_the_results": {"notes": ["The formation energy is relative to bcc Ba, double hcp La, ferromagnetic fcc Ni and rhombohedral Sb.", "No lower state came from starting with parallel or opposed spins."], "on_the_method": {"known_error": "On compounds with a large volume per atom in our tests, it missed measured formation enthalpies by 0.06 eV per atom and volumes by 1.7% on average. Its competing phases and elements may have used any of our builds. Put on one zero, their energies agreed within 0.13 meV per atom in nine of ten, but about one magnetic run in fifty ended in another state."}}, "run_times": {"relaxation_and_ground_state": ["The learned potential PET-OMat, first guess at the structure, which DFT may not use (6 atoms): 7 s on 4 vCPUs (AMD EPYC).", "r²SCAN+rVV10 single point, 8 runs (6 atoms): from 8 s (243 k-points, light settings) to 16 s (243 k-points, spin-polarised, light settings) on 4 vCPUs (AMD EPYC), summing to 93 s.", "r²SCAN+rVV10 single point, 4 runs (12 atoms, 128 k-points, spin-polarised, light settings): 8 to 15 s each on 16 vCPUs (AMD EPYC), summing to 44 s.", "r²SCAN+rVV10 relaxation (6 atoms, 300 k-points, 5 steps): 11 s on 16 vCPUs (AMD EPYC).", "r²SCAN+rVV10 single point with band energies (6 atoms, 405 k-points, bands at 191 k-points): 7 s on 16 vCPUs (AMD EPYC).", "r²SCAN+rVV10 single point with density of states (6 atoms, 196 k-points, 1,568-point k-mesh for the density of states): 7 s on 16 vCPUs (AMD EPYC).", "r²SCAN+rVV10+SOC single point with density of states (6 atoms, 196 k-points, 1,568-point k-mesh for the density of states): 20 s on 16 vCPUs (AMD EPYC).", "Together these used 30 vCPU-minutes."]}}